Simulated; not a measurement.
{"formula": "CuFeS2", "space_group": "I-42d", "property": "relaxed structure and ground state", "method": {"name": "BEEF-vdW", "program": "VASP 6.6.1", "in_general": "The crystal is relaxed with density functional theory in VASP, a plane-wave PAW code, using BEEF-vdW, a nonlocal van der Waals functional that was trained on molecules, solids and surfaces, with spin. DFT starts from a learned potential's guess (PET-MAD or PET-OMat) where that lies near the starting structure, and from the starting structure too where the guess goes far. A few collinear magnetic orders are tried wherever a moment survives, and the relaxation keeps the starting symmetry unless such an order lowers it. All this is at 0 K, for perfectly ordered crystals, without zero-point energy, spin–orbit coupling or a Hubbard U. VASP gives the energies, forces and stresses, and our own optimiser moves the atoms and the cell, with the stress corrected for the finite cutoff."}, "values": {"volume_Å3_per_atom": 18.57, "density_g_per_cm3": 4.1, "formation_energy_eV_per_atom": -0.394, "band_gap_eV": 0.13, "least_direct_gap_eV": 0.44, "magnetic_order": "antiferromagnetic", "net_spin_moment_μB_per_formula_unit": 0.0, "largest_atomic_spin_moment_μB": 3.13}, "structure": {"cell": {"a": 5.32, "c": 10.496}, "sites": [["Cu", "4a", 0, 0, 0], ["Fe", "4b", 0, 0, 0.5], ["S", "8d", 0.2604, 0.25, 0.125]], "relaxed_in": "BEEF-vdW", "starting_structure": "a measured one from the Crystallography Open Database", "before_relaxation": {"space_group": "I-42d", "cell": {"a": 5.289, "c": 10.422}, "sites": [["Cu", "4a", 0, 0, 0], ["Fe", "4b", 0, 0, 0.5], ["S", "8d", 0.2574, 0.25, 0.125]]}}, "measured": ["Measured at an unlisted temperature: a = 5.289 Å and c = 10.422 Å (Elliot, Acta Crystallographica B, 2010; COD 2104742). The relaxed volume is 1.9% larger. In the measured cell, the relaxed fractional coordinates put every atom within 0.02 Å of its measured place."], "notes_on_the_results": {"notes": ["Relaxed CuFeS₂: space group I-42d, 8 atoms in the primitive cell, 18.57 Å³ per atom, 4.10 g/cm³", "Neighbours: Cu has 4 S at 2.33 Å [CuS₄ tetrahedron]. Fe has 4 S at 2.26 Å [FeS₄ tetrahedron]. S has 2 Fe at 2.26 Å and 2 Cu at 2.33 Å. The shortest Cu–Cu distance is 3.74 Å, Cu–Fe 3.74 Å and Fe–Fe 3.74 Å.", "Formation energy: −0.394 eV per atom, from fcc Cu (space group Fm-3m), ferromagnetic bcc Fe (space group Im-3m) and orthorhombic S₈ (space group Fddd).", "Magnetism: antiferromagnetic, with no net moment. Spins are opposed in all of the Fe–Fe pairs at 3.74 Å and in none at 5.32 Å. The spins form alternating (001) layers, 2.6 Å apart. The moments within atomic spheres, whose radii are about 0.4 of each atom's shortest bond and so grow with it, are Fe ±3.13 μB.", "This is the lowest state found from 11 collinear starts. On the structure relaxed from parallel spins, rougher runs with fewer k-points give the states these energies in meV per Fe, by the share of Fe–Fe pairs that are opposed: this order (all at 3.76 Å and none at 5.33 Å), −373; 3/4 at 3.76 Å and half at 5.33 Å, −307; half at 3.76 Å and all at 5.33 Å, −194; half at 3.76 Å and none at 5.33 Å, −194; parallel, 0. With each relaxed and with the full k-points, this state lies 391 meV per Fe below parallel spins. The list leaves out further states, from −110 up.", "Band gap (BEEF-vdW): 0.13 eV, indirect, from the zone-boundary point k = (0.5, 0.5, 0) to the zone-boundary point k = (0, 0, 1). The least direct gap is 0.44 eV, at the zone-boundary point k = (0, 0, 1). Here k is in the reciprocal axes of the conventional cell."]}, "run_times": {"this_calculation": ["VASP, BEEF-vdW single point, 13 runs (8 atoms): from 31 s (32 k-points, spin-polarised, light settings) to 3.0 min (392 k-points, spin-polarised) on 16 vCPUs, summing to 20 min.", "VASP, BEEF-vdW single point, 4 runs (16 atoms, spin-polarised, light settings): from 2.9 min to 4.9 min (both of those: 72 k-points) on 32 vCPUs, summing to 16 min.", "The learned potential PET-OMat, finite-difference Hessian to precondition DFT's relaxation, 5 runs: from 8 s to 11 s (both of those: 8 atoms) on 4 vCPUs (Intel Xeon), summing to 48 s.", "VASP, BEEF-vdW relaxation, 4 runs (8 atoms, spin-polarised): from 5.6 min (75 k-points, 4 steps) to 9.6 min (147 k-points, 4 steps) on 16 vCPUs, summing to 27 min.", "VASP, BEEF-vdW relaxation (16 atoms, 36 k-points, spin-polarised, 5 steps): 8.0 min on 32 vCPUs (Intel Xeon).", "VASP, BEEF-vdW single point with band energies (8 atoms, 147 k-points, bands at 150 k-points, spin-polarised): 11 min on 16 vCPUs (AMD EPYC).", "Together these used 28 vCPU-hours."]}}